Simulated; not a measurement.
{"formula": "Rb4BeO3", "space_group": "P-1", "property": "electric field gradients and quadrupole couplings", "method": {"name": "r²SCAN", "program": "dft", "known_error": "In our tests on 74 crystals, 83 quadrupole couplings of various elements lay typically 10% from the measured ones, and within 25% four times in five, though small ones can be far off."}, "notes": ["The gradients are for atoms at rest. Vzz is the tensor's principal value of largest size. A coupling is the size of eQVzz/h, for the isotope's tabulated quadrupole moment Q (Stone, IAEA, INDC(NDS)-0833, 2021). A site's number counts its element's sites in the structure's order.", "The remaining notes are on the crystal's structure and ground state.", "The gap in r²SCAN is typically 20 to 30% too narrow, by our tests."], "caution": "Some of these results are doubtful; see the notes after them.", "values": {"sites": {"Rb1": {"Vzz_1e21_V_per_m2": -10.7, "asymmetry": 0.35, "Vzz_axis": "at 32° to its shortest bond (to O)", "isotope": "87Rb", "quadrupole_coupling_size_MHz": 34.5, "highest_NQR_line_MHz": 17.6}, "Rb2": {"Vzz_1e21_V_per_m2": -10.7, "asymmetry": 0.83, "Vzz_axis": "towards a neighbouring O", "isotope": "87Rb", "quadrupole_coupling_size_MHz": 34.5, "highest_NQR_line_MHz": 19.1}, "Rb3": {"Vzz_1e21_V_per_m2": 7.98, "asymmetry": 0.38, "Vzz_axis": "at 60° to its shortest bond (to O)", "isotope": "87Rb", "quadrupole_coupling_size_MHz": 25.8, "highest_NQR_line_MHz": 13.2}, "Rb4": {"Vzz_1e21_V_per_m2": -2.55, "asymmetry": 0.72, "Vzz_axis": "at 81° to its shortest bond (to O)", "isotope": "87Rb", "quadrupole_coupling_size_MHz": 8.24, "highest_NQR_line_MHz": 4.46}, "Be": {"Vzz_1e21_V_per_m2": 1.24, "asymmetry": 0.04, "isotope": "9Be", "quadrupole_coupling_size_MHz": 1.59, "highest_NQR_line_MHz": 0.796}, "O1": {"Vzz_1e21_V_per_m2": -3.23, "asymmetry": 0.67, "isotope": "17O", "quadrupole_coupling_size_MHz": 2.0, "highest_NQR_line_MHz": 0.558}, "O2": {"Vzz_1e21_V_per_m2": -2.95, "asymmetry": 0.55, "isotope": "17O", "quadrupole_coupling_size_MHz": 1.83, "highest_NQR_line_MHz": 0.521}, "O3": {"Vzz_1e21_V_per_m2": -2.73, "asymmetry": 0.46, "isotope": "17O", "quadrupole_coupling_size_MHz": 1.69, "highest_NQR_line_MHz": 0.489}}}, "structure": {"cell": {"a": 6.551, "b": 6.576, "c": 8.703, "alpha": 71.66, "beta": 78.11, "gamma": 66.19}, "sites": [["Rb", "2i", 0.1395, 0.2931, 0.1394], ["Rb", "2i", 0.2551, 0.9679, 0.605], ["Rb", "2i", 0.2767, 0.5556, 0.4032], ["Rb", "2i", 0.3027, 0.8029, 0.0029], ["Be", "2i", 0.3095, 0.3052, 0.7669], ["O", "2i", 0.0761, 0.2756, 0.7985], ["O", "2i", 0.328, 0.5217, 0.7971], ["O", "2i", 0.4742, 0.8789, 0.2987]], "relaxed_in": "r²SCAN", "starting_structure": "a guess, made by putting other elements into another crystal's structure, and relaxing or resizing it with learned potentials"}, "ground_state": {"method": "r²SCAN", "program": "dft", "energy_above_hull_meV_per_atom": 0, "magnetic_order": "none"}, "notes_on_the_results": {"notes": ["Where the asymmetry is near 1, Vzz's sign and axis say little."]}, "run_times": {"this_property": ["r²SCAN single point with electric field gradients (16 atoms, 140 k-points): 9 s on 16 vCPUs (AMD EPYC)."]}}